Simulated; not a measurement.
{"formula": "CsPuHBr6", "space_group": "P1", "property": "altermagnetism and spin splitting", "method": {"name": "r²SCAN+U (U = 1 eV on Pu)", "program": "dft", "known_error": "Its classing of a given order agreed with a second analysis for all 137 antiferromagnets in our tests, so it is as sure as the calculated order and structure."}, "notes": ["These values belong to the calculated collinear order, which may well not be the real one, and another order would have others.", "The values leave out spin–orbit coupling.", "The remaining notes are on the crystal's structure and ground state.", "The moments on plutonium are the spins alone, without the orbital moment, which opposes the spin and is usually as large or larger. The real moments on plutonium, and their order, may be quite different, or they may vanish.", "r²SCAN+U can choose the wrong magnetic order, or give one to a crystal that really has none."], "caution": "The crystal's structure or ground state is in some doubt; see the notes after the results.", "values": {"is_altermagnet": false, "largest_spin_moment_within_a_sphere_μB": 4.0}, "structure": {"cell": {"a": 6.598, "b": 7.592, "c": 7.862, "alpha": 74.06, "beta": 89.95, "gamma": 68.15}, "sites": [["Cs", "1a", 0, 0, 0], ["Pu", "1a", 0.2245, 0.2638, 0.4136], ["H", "1a", 0.671, 0.5123, 0.4831], ["Br", "1a", 0.018, 0.0073, 0.506], ["Br", "1a", 0.4102, 0.5478, 0.3248], ["Br", "1a", 0.4462, 0.1098, 0.7473], ["Br", "1a", 0.5096, 0.0267, 0.2468], ["Br", "1a", 0.8617, 0.5034, 0.5979], ["Br", "1a", 0.9584, 0.4833, 0.1007]], "relaxed_in": "r²SCAN+U (U = 1 eV on Pu)", "starting_structure": "a calculated one from the Alexandria database"}, "ground_state": {"method": "r²SCAN+U", "program": "dft", "energy_above_hull_meV_per_atom": 45, "magnetic_order": "antiferromagnetic", "kind_of_order_is_decided_in_this_method": false}, "notes_on_the_results": {"notes": ["In the calculated order, spins are parallel out to 6.60 Å, and opposed in all of the Pu–Pu pairs at 7.59 Å and in none at 7.86 Å. The real crystal's pattern can be another.", "It isn't an altermagnet, since a translation takes one spin's atoms to the other's, which makes the two spins' bands the same at every k-point. None of the orders that were searched is one.", "The remaining notes are on the crystal's structure and ground state.", "The magnetic order is undecided, since the lowest states are too close to rank with confidence."]}}